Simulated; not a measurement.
{"formula": "Hf2ZrNi4As4", "space_group": "Pm", "property": "phonon spectrum", "method": {"name": "harmonic phonons by finite displacements in r²SCAN", "program": "The DFT code for the forces and phonopy 4.13 for the interpolation, with our own scripts for the force constants and sums", "known_error": "In our tests on crystals that r²SCAN makes metals without moments, the entropy at 298 K was typically 2% from the measured one and at worst 13% too low (13 crystals), the highest optical frequency at Γ, without any longitudinal shift, typically 4% and at worst 14% (14), and the zone's boundary wasn't tested."}, "notes": ["The force constants are from frozen waves at 8 distinct wavevectors, on a superlattice that is at least 7 Å across.", "The electrons are smeared by 0.15 eV, which weakens any anomaly that comes from the Fermi surface.", "On a superlattice under 10 Å across the displacements may be off by 5% or more, since it has few of the long waves on which they rest.", "The sums over the modes are given whether or not the crystal survives to each temperature, and leave out anharmonicity, thermal expansion and the electrons' part.", "The k-points can move a metal's low modes far: in our tests a denser mesh raised one by half in one metal, and made a large imaginary one real in another.", "An instability that the Fermi surface causes between the calculated wavevectors could be missed, as could a weak one to a uniform strain.", "The Debye temperature is that of a Debye spectrum with the same mean frequency, and can lie far from the usual one, which rests on the sound waves.", "The dispersion's lines are in the reciprocal axes of the conventional cell, and run from Γ up to the wave that doubles the primitive cell. A point with * is interpolated, which is least sure for the lowest branches, and can make a real mode imaginary. On a superlattice under 10 Å across, a low mode with * can be off by half or more, as one was in our test of HfVGe.", "Wavevectors q are in the reciprocal axes of the conventional cell.", "The values leave out spin–orbit coupling."], "caution": "Some of these results are doubtful; see the notes after them.", "structure": {"cell": {"a": 6.415, "b": 3.8, "c": 7.185, "beta": 89.96}, "sites": [["Hf", "1a", 0, 0, 0], ["Hf", "1b", 0.0497, 0.5, 0.6231], ["Zr", "1a", 0.5085, 0, 0.1362], ["Ni", "1a", 0.382, 0, 0.7559], ["Ni", "1a", 0.9111, 0, 0.3747], ["Ni", "1b", 0.1633, 0.5, 0.2535], ["Ni", "1b", 0.6824, 0.5, 0.8728], ["As", "1a", 0.289, 0, 0.4406], ["As", "1a", 0.753, 0, 0.6832], ["As", "1b", 0.2964, 0.5, 0.935], ["As", "1b", 0.7893, 0.5, 0.2118]], "relaxed_in": "r²SCAN", "starting_structure": "a calculated one from the Open Quantum Materials Database"}, "values": {"has_imaginary_modes": false, "highest_frequency_cm-1": 294, "optical_frequencies_at_gamma_cm-1": [92, 96, 100, 112, 112, 122, 125, 128, 140, 145, 145, 148, 164, 168, 173, 179, 185, 194, 198, 202, 202, 219, 236, 242, 244, 249, 264, 265, 283, 287], "frequencies_at_zone_boundary_cm-1": {"q = (1/2, 0, 0)": [49, 54, 82, 89, 92, 101, 106, 110, 121, 123, 133, 139, 140, 148, 153, 157, 160, 172, 176, 188, 190, 197, 201, 204, 218, 237, 242, 243, 245, 264, 265, 281, 287], "q = (0, 0, 1/2)": [53, 58, 65, 68, 95, 113, 115, 121, 123, 128, 128, 133, 140, 144, 146, 151, 162, 167, 177, 179, 192, 201, 203, 209, 228, 233, 243, 243, 245, 263, 268, 283, 290], "q = (1/2, 0, 1/2)": [64, 69, 87, 90, 92, 95, 95, 118, 122, 132, 138, 139, 146, 150, 153, 157, 169, 171, 172, 179, 182, 195, 197, 202, 226, 231, 240, 243, 246, 265, 265, 280, 287], "q = (1/2, 1/2, 1/2)": [85, 92, 94, 101, 104, 111, 113, 124, 124, 127, 133, 139, 144, 145, 158, 168, 170, 172, 180, 185, 188, 200, 200, 209, 229, 232, 240, 243, 247, 269, 274, 287, 291], "q = (1/2, 1/2, 0)": [86, 92, 94, 97, 108, 108, 110, 115, 126, 130, 137, 141, 145, 151, 152, 160, 169, 173, 176, 188, 192, 200, 203, 209, 226, 231, 241, 244, 246, 273, 277, 281, 294], "q = (0, 1/2, 1/2)": [86, 88, 94, 102, 105, 111, 113, 122, 128, 130, 133, 136, 145, 149, 158, 164, 168, 173, 181, 189, 193, 194, 203, 213, 230, 234, 238, 240, 247, 268, 275, 286, 293], "q = (0, 1/2, 0)": [88, 90, 92, 92, 102, 115, 118, 121, 125, 128, 135, 136, 146, 153, 154, 166, 168, 172, 181, 184, 193, 195, 202, 211, 229, 233, 240, 241, 246, 275, 276, 281, 294]}, "dispersion_cm-1": {"(ζ, 0, 0)": {"ζ = 0": [0, 0, 0, 92, 96, 100, 112, 112, 122, 125, 128, 140, 145, 145, 148, 164, 168, 173, 179, 185, 194, 198, 202, 202, 219, 236, 242, 244, 249, 264, 265, 283, 287], "ζ = 1/4*": [31, 35, 60, 89, 94, 98, 112, 112, 122, 122, 131, 140, 141, 146, 152, 162, 165, 172, 178, 187, 193, 197, 200, 203, 219, 237, 242, 243, 247, 264, 264, 282, 287], "ζ = 1/2": [49, 54, 82, 89, 92, 101, 106, 110, 121, 123, 133, 139, 140, 148, 153, 157, 160, 172, 176, 188, 190, 197, 201, 204, 218, 237, 242, 243, 245, 264, 265, 281, 287]}, "(0, ζ, 0)": {"ζ = 0": [0, 0, 0, 92, 96, 100, 112, 112, 122, 125, 128, 140, 145, 145, 148, 164, 168, 173, 179, 185, 194, 198, 202, 202, 219, 236, 242, 244, 249, 264, 265, 283, 287], "ζ = 1/4*": [57, 62, 89, 92, 100, 105, 113, 120, 125, 128, 130, 139, 145, 148, 153, 156, 163, 167, 182, 189, 195, 200, 203, 205, 225, 236, 238, 243, 247, 264, 276, 283, 290], "ζ = 1/2": [88, 90, 92, 92, 102, 115, 118, 121, 125, 128, 135, 136, 146, 153, 154, 166, 168, 172, 181, 184, 193, 195, 202, 211, 229, 233, 240, 241, 246, 275, 276, 281, 294]}, "(0, 0, ζ)": {"ζ = 0": [0, 0, 0, 92, 96, 100, 112, 112, 122, 125, 128, 140, 145, 145, 148, 164, 168, 173, 179, 185, 194, 198, 202, 202, 219, 236, 242, 244, 249, 264, 265, 283, 287], "ζ = 1/4*": [29, 33, 59, 86, 86, 100, 115, 117, 122, 128, 129, 140, 142, 146, 148, 159, 166, 169, 178, 181, 190, 201, 202, 206, 222, 239, 240, 242, 248, 263, 267, 283, 288], "ζ = 1/2": [53, 58, 65, 68, 95, 113, 115, 121, 123, 128, 128, 133, 140, 144, 146, 151, 162, 167, 177, 179, 192, 201, 203, 209, 228, 233, 243, 243, 245, 263, 268, 283, 290]}}, "density_of_states": {"bin_width_cm-1": 20, "percent_of_modes": [0, 0, 1, 3, 9, 9, 11, 12, 10, 10, 6, 8, 7, 5, 6]}, "mean_frequency_cm-1": 172, "mean_frequency_by_element_cm-1": {"Hf": 121, "Zr": 183, "Ni": 171, "As": 195}, "debye_temperature_of_the_mean_frequency_K": 330, "widest_gap_cm-1": 7, "branch_groups": [{"branches": 29, "range_cm-1": [0, 250], "kinetic_energy_percent": {"Ni": 39, "As": 32, "Hf": 20}}, {"branches": 4, "range_cm-1": [257, 294], "kinetic_energy_percent": {"As": 64, "Ni": 20, "Zr": 14}}], "zero_point_energy_meV_per_atom": 32.0, "vibrational_free_energy_meV_per_atom": {"50 K": 32, "100 K": 28, "200 K": 11, "298 K": -18, "600 K": -148, "1000 K": -380}, "vibrational_entropy_J_per_K_mol_atoms": {"50 K": 2.6, "100 K": 10.1, "200 K": 23.2, "298 K": 32.3, "600 K": 49.1, "1000 K": 61.8}, "isochoric_heat_capacity_J_per_K_mol_atoms": {"50 K": 6.3, "100 K": 15.4, "200 K": 21.7, "298 K": 23.4, "600 K": 24.5, "1000 K": 24.8}, "isochoric_specific_heat_at_298_K_J_per_g_K": 0.262, "mean_on_site_force_constant_N_per_m": {"Hf": 176, "Zr": 201, "Ni": 110, "As": 188}, "rms_displacement_along_one_axis_at_298_K_Å": {"Hf": 0.066, "Zr": 0.065, "Ni": 0.08, "As": 0.07}, "rms_displacement_along_one_axis_at_0_K_Å": {"Hf": 0.03, "Zr": 0.034, "Ni": 0.043, "As": 0.037}, "rms_displacement_by_axis_at_298_K_Å": {"Hf": {"a": 0.067, "b": 0.067, "c": 0.063}, "Zr": {"a": 0.06, "b": 0.066, "c": 0.068}, "Ni": {"a": 0.087, "b": 0.078, "c": 0.076}, "As": {"a": 0.07, "b": 0.067, "c": 0.073}}}, "ground_state": {"method": "r²SCAN", "program": "dft", "energy_above_hull_meV_per_atom": 18, "magnetic_order": "none"}, "notes_on_the_results": {"notes": ["The zone's boundary is listed only where a wave doubles the cell. The softest mode there has 50% of its kinetic energy on Hf, 28% on As and 18% on Ni, and moves the atoms mostly along c.", "It's calculated as a metal, without LO–TO splitting, so if the real crystal has a gap, the top of each band of modes may be too low."]}, "run_times": {"this_property": ["r²SCAN single point, 179 runs: from 23 s (11 atoms, 384 k-points) to 4.2 min (22 atoms, 192 k-points) on 16 vCPUs (Intel Xeon), summing to 4.8 h.", "phonopy, phonon spectrum and thermal properties from given force constants (11 atoms): 2 s on 4 vCPUs (Intel Xeon).", "phonopy, phonon density of states from given force constants (11 atoms): 1 s on 4 vCPUs (Intel Xeon).", "phonopy, phonon dispersion from given force constants (11 atoms): 1 s on 4 vCPUs (Intel Xeon).", "Together these used 76 vCPU-hours."]}}